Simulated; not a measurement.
{"formula": "Pd2TiGe", "space_group": "I4/mmm", "property": "electric field gradients and quadrupole couplings", "method": {"name": "r²SCAN", "program": "our DFT code", "known_error": "In our tests on 74 crystals, 83 quadrupole couplings of various elements lay typically 10% from the measured ones, and within 25% four times in five, though small ones can be far off."}, "notes": ["The gradients are for atoms at rest. Vzz is the tensor's principal value of largest size. A coupling is the size of eQVzz/h, for the isotope's tabulated quadrupole moment Q (Stone, IAEA, INDC(NDS)-0833, 2021).", "The gradient at Pd is what is left of large parts that cancel. In our repeats of gradients over 0.3 × 10²¹ V/m² that passed our other checks, our DFT code's and VASP's sizes differed by over a quarter at 3 of 36 sites of Pd and 12 of 55 of Pt."], "caution": "Some of these results are doubtful; see the notes after them.", "structure": {"cell": {"a": 3.917, "c": 7.789}, "sites": [["Pd", "4d", 0, 0.5, 0.25], ["Ti", "2a", 0, 0, 0], ["Ge", "2b", 0, 0, 0.5]], "relaxed_in": "r²SCAN", "starting_structure": "a calculated one from the Alexandria database"}, "values": {"sites": {"Pd": {"Vzz_1e21_V_per_m2": 2.91, "asymmetry": 0.0, "isotope": "105Pd", "quadrupole_coupling_size_MHz": 46.5, "highest_NQR_line_MHz": 13.9}, "Ti": {"Vzz_1e21_V_per_m2": 3.33, "asymmetry": 0.0, "Vzz_axis": "along c", "isotope": "49Ti", "quadrupole_coupling_size_MHz": 19.9, "highest_NQR_line_MHz": 4.26}, "Ge": {"Vzz_1e21_V_per_m2": 12.7, "asymmetry": 0.0, "isotope": "73Ge", "quadrupole_coupling_size_MHz": 60.1, "highest_NQR_line_MHz": 10.0}}}, "ground_state": {"method": "r²SCAN", "program": "our DFT code", "energy_above_hull_meV_per_atom": 81, "magnetic_order": "none"}, "notes_on_the_results": {"notes": ["At Pd and Ge, a coarser mesh of k-points may change the gradient by up to a quarter, or by 0.04 × 10²¹ V/m² where it is small."]}, "run_times": {"this_property": ["Our DFT code, r²SCAN single point with electric field gradients (4 atoms, 16,000 k-points): 11 s on 16 vCPUs (AMD EPYC).", "Our DFT code, r²SCAN single point with electric field gradients (4 atoms, 6,615 k-points): 50 s on 4 vCPUs (Intel Xeon).", "Together these used 6.3 vCPU-minutes."]}}